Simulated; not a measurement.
{"formula": "Ba2GaNbO6", "space_group": "Fm-3m", "property": "point defect", "of": {"defect": "K on Ba's site"}, "method": {"name": "HSE06 supercell at one k-point, with the atoms held where r²SCAN left them after a search in PBEsol, and corrected for its size", "program": "VASP 6.6.1, with our DFT code for the band gap and the permittivities, and pydefect 0.10.1 for the correction", "known_error": "Only two deep acceptors' levels were checked, which were 0.06 and 0.13 eV deeper than measured; it binds localised holes less deeply than our study in r²SCAN, by up to 2 eV in the widest gaps."}, "notes": ["Charges from +1 to −1 were calculated, in a supercell of 60 atoms whose images lie 9.9 Å apart. There, at one mean-value k-point, away from Γ, VASP relaxed nine defect structures with PBEsol, and then, with r²SCAN, the best at each charge that the defect held. A relaxation stops, often at its first step in the second functional, once it is predicted to gain under 4 meV more in the first or 8 meV in the second, and that gain is counted. One that runs out of steps may have up to 50 meV left. The size correction (after Kumagai and Oba) uses a static permittivity of 33.", "This K has no valence electron left to give once the defect's charge is −1, so at +1 the further holes are on the host's atoms. Only the nearest neighbours are listed, so longer bonds may be left out.", "In such a compound of Nb, HSE06's gap may be too wide as well as too narrow, and the levels' depths err with it.", "The remaining notes are on the crystal's structure and ground state.", "In a wide-gap oxide of Ti, V, Nb, Ta, Mo or W, the gap in r²SCAN is typically 0 to 15% below the measured edge of absorption, by our tests."], "caution": "Some of these results are doubtful; see the notes after them.", "structure": {"cell": {"a": 8.064}, "sites": [["Ba", "8c", 0.25, 0.25, 0.25], ["Ga", "4a", 0, 0, 0], ["Nb", "4b", 0.5, 0.5, 0.5], ["O", "24e", 0.2516, 0, 0]], "relaxed_in": "r²SCAN", "starting_structure": "a calculated one from the Alexandria database"}, "values": {"host_band_gap_eV": 4.81, "stable_charges": [1, -1], "further_charges_may_be_stable": true, "transition_levels": [{"charges": "+1/-1", "above_valence_band_eV": 0.39, "below_conduction_band_eV": 4.42}]}, "ground_state": {"method": "r²SCAN", "program": "our DFT code", "energy_above_hull_meV_per_atom": 0, "magnetic_order": "none"}, "notes_on_the_results": {"notes": ["VASP then ran HSE06 on three of the defect's structures and on the perfect cell, with the atoms held. Those are the states that were stable in r²SCAN or might become so, and the hybrid hasn't tested any other charge. The valence-band top is the perfect cell's highest level, moved by r²SCAN's step from its k-point to the true top, and the gap of 4.8 eV is HSE06's by our DFT code.", "As the Fermi level rises through the gap, the defect's charge goes from +1 to −1. (+1/−1) lies 0.39 eV above the valence-band top and 4.42 eV below the conduction-band bottom. It takes more than one electron at once, but there the charge 0 lies 0.05 eV higher, so near that a negative U isn't shown.", "Counting from the valence-band top, the study from r²SCAN's energies, in the same gap, has (+1/0) unsettled at 0.05 eV; (0/−1) at 0.51 eV. That study's energy at a charge of 0 isn't plain r²SCAN's, whose self-interaction tends to spread a carrier. The trapped hole's energy is taken from its orbital, as calculated in the same structure without that carrier.", "At a charge of −1, it has 12 O at 2.88 Å, 4 Nb at 3.45 Å and 4 Ga at 3.48 Å, where Ba had 12 O at 2.85 Å, 4 Ga at 3.49 Å and 4 Nb at 3.49 Å. At a charge of +1, it has 11 O at 2.56 to 2.95 Å, where Ba had 12 O at 2.85 Å (of which 1 O is now 3.13 Å away), and 2 O atoms have moved 0.6 to 0.7 Å towards the defect's site, and two O have formed a bond of 1.55 Å.", "At a charge of +1, HSE06 leaves a force of 0.8 eV/Å, net of any in the perfect cell, on an atom, so that state might gain up to some tenths of an eV by relaxing. With self-interaction taken out, the study in r²SCAN traps a hole 0.51 eV from the valence-band top, at a charge of 0. Methods can differ by half an eV or more on such a carrier, even on one structure."]}, "run_times": {"this_property": ["Our DFT code, r²SCAN single point (10 atoms, 4×4×4 k-mesh): 5 s on 4 vCPUs (Intel Xeon).", "Our DFT code, HSE06 single point with band energies (10 atoms, 4×4×4 k-mesh, bands at 1 k-point): 11 s on 16 vCPUs (AMD EPYC).", "Our DFT code, r²SCAN single point with band energies (10 atoms, 5×5×5 k-mesh, bands at 4 k-points): 5 s on 4 vCPUs (Intel Xeon).", "Our DFT code, r²SCAN DFPT Γ-point phonons, permittivity and Born charges with their ground state (10 atoms, 4×4×4 k-mesh, further k-points of its own for the field's response): 54 s on 4 vCPUs (Intel Xeon).", "pydefect, finite-size charge corrections, 14 runs: 3 to 4 s each on 4 vCPUs (AMD EPYC), summing to 43 s.", "Its runs, timed or not, include those on the perfect crystal, and the semilocal search for the defect's structures."]}}